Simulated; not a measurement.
{"formula": "Ag3HgCl6", "space_group": "P2_1/c", "property": "plasma frequency and Fermi velocity", "method": {"name": "r²SCAN+rVV10", "program": "The DFT code and BoltzTraP2 26.3.1", "known_error": "In our tests on 28 metals, its plasma frequencies missed the measured ones by 13% in the median and were mostly too high, most of all in the magnets Fe and FeSn, at 1.7 and 2.6 times the measured."}, "notes": ["BoltzTraP2 interpolated the bands from 366 irreducible k-points. The sums over the Fermi surface are at 300 K, without spin–orbit coupling. The plasma frequency is Drude's, unscreened. All electrons are taken to have one mean free path λ, which isn't calculated. Correlations that make electrons heavier are left out.", "The remaining notes are on the crystal's structure and ground state.", "By the formula's charges, there are holes on its Ag, its Hg or its anions, which r²SCAN+rVV10 may spread too far. So the real crystal may have moments or a gap, as most other salts with such holes do in our calculations."], "caution": "The crystal's structure or ground state is in some doubt; see the notes after the results.", "values": {"plasma_frequency_eV": 1.31, "rms_fermi_velocity_1e5_m_per_s": 1.69, "resistivity_times_mean_free_path_1e-16_ohm_m2": 50.5, "lowest_plasma_frequency_eV": 0.41, "highest_plasma_frequency_eV": 2.12, "resistivity_times_mean_free_path_along_best_axis_1e-16_ohm_m2": 19.8, "resistivity_times_mean_free_path_along_worst_axis_1e-16_ohm_m2": 404}, "structure": {"cell": {"a": 6.361, "b": 6.861, "c": 12.178, "beta": 121.02}, "sites": [["Ag", "2a", 0, 0, 0], ["Ag", "4e", 0.2233, 0.1165, 0.702], ["Hg", "2d", 0.5, 0, 0.5], ["Cl", "4e", 0.0794, 0.0736, 0.2575], ["Cl", "4e", 0.2501, 0.68, 0.0789], ["Cl", "4e", 0.4155, 0.178, 0.0947]], "relaxed_in": "r²SCAN+rVV10", "starting_structure": "a calculated one from the Alexandria database"}, "ground_state": {"method": "r²SCAN+rVV10", "program": "dft", "energy_above_hull_meV_per_atom": 41, "magnetic_order": "none"}, "notes_on_the_results": {"notes": ["The plasma frequency is 2.12 eV along b, 0.68 at 10° from [10−1] and 0.41 at 29° from [101], with a root mean square of 1.31. On their own k-mesh, these sums have 0.52 states per eV and atom at the Fermi level.", "The resistivity times λ is 19.8 × 10⁻¹⁶ Ω m² along b, 156 at 13° from [10−1] and 404 at 26° from [101], with a harmonic mean of 50.5.", "The remaining notes are on the crystal's structure and ground state.", "The crystal's relaxation moved far from the starting structure."]}, "run_times": {"this_property": ["r²SCAN+rVV10 single point with band energies, 5 runs (20 atoms, 96 k-points): from 22 s (bands at 320 k-points) to 96 s (bands at 366 k-points) on 16 vCPUs, summing to 4.7 min.", "BoltzTraP2, band interpolation and Boltzmann transport, 3 runs (20 atoms, 4 bands): from 4 s (57 irreducible k-points) to 4 s (366 irreducible k-points) on 4 vCPUs (Intel Xeon), summing to 12 s.", "Together these used 77 vCPU-minutes."]}}